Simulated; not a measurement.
{"formula": "Sr9As4S15", "space_group": "R3m", "property": "Pockels effect", "method": {"name": "r²SCAN perturbation theory for χ⁽²⁾, the Raman tensors and the Born charges, and r²SCAN+rVV10 finite displacements for the vibrations at Γ, in a clamped cell at 0 K and at low optical frequency", "program": "The DFT code, with our own scripts for combining those by Veithen, Gonze and Ghosez's formula", "known_error": "In our tests on ten bulk crystals with gaps over 1.5 eV in r²SCAN, a main entry was typically 16% from the measured one and 0.6 to 1.3 times it, but three or four times off against films of AlN and GaN, and other entries were rougher."}, "notes": ["r is in Voigt's notation, with x along a and z along c. Symmetry gives the entries that aren't listed, and all change sign in the inverted crystal.", "Each largest value is over all polarisations of the light and directions of the field. The field's sense, which isn't given, is the one that makes r positive, and its parts' signs follow that.", "A field E changes the refractive index n by −n³rE/2.", "The remaining notes are on the crystal's structure and ground state.", "The gap in r²SCAN+rVV10 is typically 20 to 30% too narrow, by our tests."], "values": {"largest_r_pm_per_V": 6.77, "largest_n3r_pm_per_V": 75.9, "largest_n3r_over_the_permittivity_along_the_field_pm_per_V": 7.63, "of_the_largest_r": {"light_polarised": "along c", "field": "along c", "electrons_part_pm_per_V": 4.58, "ions_part_pm_per_V": 2.19, "clamped_permittivity_along_the_field": 9.95, "vibrations_that_give_most": [{"frequency_cm-1": 176, "part_pm_per_V": 1.92, "kinetic_energy": "87% on S and 10% on Sr"}, {"frequency_cm-1": 316, "part_pm_per_V": 0.75, "kinetic_energy": "68% on S and 30% on As"}, {"frequency_cm-1": 353, "part_pm_per_V": 0.53, "kinetic_energy": "79% on S and 21% on As"}]}, "r_pm_per_V": {"r33": 6.77, "r51": 1.71, "r13": 1.4, "r22": 0.36}, "electrons_parts_pm_per_V": {"r33": 4.58, "r51": 0.58, "r13": 0.57, "r22": -0.12}, "ions_parts_pm_per_V": {"r33": 2.19, "r51": 1.12, "r13": 0.83, "r22": 0.48}, "refractive_indices_for_light_polarised": {"across c": 2.265, "along c": 2.238}}, "structure": {"cell": {"a": 18.093, "c": 7.6}, "sites": [["Sr", "9b", 0.0844, 0.9156, 0], ["Sr", "18c", 0.1065, 0.4221, 0.1534], ["As", "3a", 0, 0, 0.5822], ["As", "9b", 0.1923, 0.8077, 0.7145], ["S", "9b", 0.146, 0.854, 0.3019], ["S", "9b", 0.2522, 0.7478, 0.891], ["S", "9b", 0.2694, 0.7306, 0.3888], ["S", "18c", 0.0264, 0.4197, 0.5011]], "relaxed_in": "r²SCAN+rVV10", "starting_structure": "a guess, made by putting other elements into another crystal's structure, and relaxing or resizing it with learned potentials"}, "ground_state": {"method": "r²SCAN+rVV10", "program": "dft", "energy_above_hull_meV_per_atom": 0, "magnetic_order": "none"}, "notes_on_the_results": {"notes": ["The electrons' response keeps r²SCAN's own gap, which is about 2.3 eV on its k-mesh, though a mesh can miss the band edges. The cell is clamped, as above its acoustic resonances, so the part that a piezoelectric strain adds is left out.", "The product n³r is largest for about the same light and field as r.", "The ratio of n³r to the clamped permittivity along the field is largest for about the same light and field as r."]}, "run_times": {"this_property": ["r²SCAN DFPT Raman tensors and χ⁽²⁾ with their ground state (28 atoms, 3×3×3 k-mesh, further k-points of its own for the field's response): 6.9 min on 16 vCPUs (Intel Xeon).", "r²SCAN+rVV10 finite-difference Γ-point phonons with their ground state (28 atoms, 28 k-points): 10 min on 16 vCPUs (Intel Xeon).", "r²SCAN DFPT permittivity and Born charges with their ground state (28 atoms, 28 k-points, further k-points of its own for the field's response): 52 s on 16 vCPUs (Intel Xeon).", "Together these used 4.7 vCPU-hours."]}}